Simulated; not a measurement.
{"formula": "Zn3In2S6", "space_group": "P3m1", "property": "lattice thermal conductivity", "of": {"temperature_K": 300}, "method": {"name": "harmonic phonons by finite displacements in r²SCAN+rVV10", "program": "Our DFT code for the forces and phonopy 4.13 for the interpolation, with our own scripts for the force constants and sums", "known_error": "In our tests of r²SCAN, 11 of 136 crystals with a measured structure had an imaginary mode, and in 7 crystals whose lowest mode was at 20i to 73i cm⁻¹, VASP's lay within 9 cm⁻¹ of it."}, "caution": "The crystal's structure or ground state is in some doubt; see the notes after the results.", "values": {"conductivity_W_per_m_K": null}, "structure": {"cell": {"a": 3.859, "c": 18.157}, "sites": [["Zn", "1a", 0, 0, 0], ["Zn", "1a", 0, 0, 0.4221], ["Zn", "1b", "1/3", "2/3", 0.5892], ["In", "1b", "1/3", "2/3", 0.1845], ["In", "1c", "2/3", "1/3", 0.7957], ["S", "1a", 0, 0, 0.2401], ["S", "1a", 0, 0, 0.556], ["S", "1a", 0, 0, 0.8764], ["S", "1b", "1/3", "2/3", 0.0461], ["S", "1b", "1/3", "2/3", 0.3847], ["S", "1b", "1/3", "2/3", 0.7232]], "relaxed_in": "r²SCAN+rVV10", "starting_structure": "a calculated one from the Materials Project"}, "ground_state": {"method": "r²SCAN+rVV10", "program": "our DFT code", "energy_above_hull_meV_per_atom": 78, "magnetic_order": "none"}, "notes_on_the_results": {"notes": ["No conductivity was calculated, since the Boltzmann equation needs every phonon to be real.", "There are imaginary modes at 1 of the 5 wavevectors that were calculated. The lowest calculated mode is 15i cm⁻¹ at K. It has 75% of its kinetic energy on In and 17% on S, and moves the atoms mostly along c. In moves furthest. So the crystal would probably distort at 0 K, unless zero-point motion prevents it. Heat can make such a structure stable, which harmonic phonons can't show. The interpolation between the waves goes down to 35i cm⁻¹, which may be its own error.", "The remaining notes are on the crystal's structure and ground state.", "In r²SCAN+rVV10, a gap as narrow as this crystal's is often half the real one, or less."]}, "run_times": {"this_property": ["Our DFT code, r²SCAN+rVV10 single point, 2 runs (11 atoms): 27 s (288 k-points) and 30 s (324 k-points) on 4 vCPUs (AMD EPYC).", "Our DFT code, r²SCAN+rVV10 single point, 89 runs: from 16 s (11 atoms, 288 k-points) to 1.9 min (33 atoms, 108 k-points) on 16 vCPUs, summing to 57 min.", "Our DFT code, r²SCAN DFPT permittivity and Born charges with their ground state (11 atoms, 200 k-points, further k-points of its own for the field's response): 32 s on 16 vCPUs (AMD EPYC).", "phonopy, phonon spectrum and thermal properties from given force constants (11 atoms): 3 s on 4 vCPUs (AMD EPYC).", "phonopy, phonon density of states from given force constants (11 atoms): 2 s on 4 vCPUs (AMD EPYC).", "Together these used 15 vCPU-hours."]}}